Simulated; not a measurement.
{"material": "amorphous Hf₆₈Ta₂₀Si₁₂ oxide", "family": "amorphous high-κ oxides", "design": {"base": "Hf", "second": "Ta", "second_percent": 20, "third": "Si", "third_percent": 12, "fourth": null, "fourth_percent": 0, "nitrogen": 0}, "nominal_atomic_percent": {"Hf": 21.94, "O": 67.74, "Si": 3.87, "Ta": 6.45}, "method": "One cell of this glass, which learned potentials quenched from the melt and DFT then relaxed. One cell's values scatter about the glass's. Springs kept the hot anions from pairing. So fast a quench leaves more disorder than a real glass has, and the composition may really crystallise or unmix. VASP then calculated the cells in r²SCAN+rVV10 at one k-point, without spin. A cell counts as relaxed if no force is over 0.15 eV/Å. A learned potential proposes how the ions follow a strain or a field, and directions in which it slides are pinned. That can leave one cell's modulus a fifth too high. The moduli are Voigt's averages, an upper bound. Neighbours are counted within 1.32 times the cation's usual distance to its three nearest anions, and their means are over the cations. The mean bond length averages each kind of bond's median. The formation energy is from the elements' crystals and molecules, whose runs had their own cutoff and k-meshes, with no correction. The electrons' responses are plain r²SCAN's. The spectrum is of independent electrons on a finer mesh, with the empty bands raised by HSE06's shift. Tauc's line is fitted where α is 30,000 to 200,000 per cm, and no gap is given where it ends well below the cells' lowest transitions. The index is at 633 nm, from ε∞ in a finite field, with that spectrum's dispersion.", "check_against_measurements": {"summary": "Against measurements on dense films and bulk glasses of oxides and oxynitrides, this method's mean error, and its root-mean-square error in a change, were: density 1% low and 5% (45 cases); Young's modulus 18% low and 21% (29 cases); index 1% high and 3% (34 cases); dielectric constant κ 3% low and 37% (76 cases); Tauc gap 13% low and 23% (31 cases, and 1 with no value). Over amorphous materials of all sorts, they were 1% high and 2% for 50 bond lengths, and 1% high and 13% for 53 coordination numbers. No formation energy or thermal conductivity was compared.", "properties": {"density": {"bar": "met", "least_change_taken_as_resolved": "12%"}, "Young's modulus": {"bar": "missed, with an error in a change of 21% (23% among films), against a bar of 11% and 64% for predicting no change", "least_change_taken_as_resolved": "26%"}, "refractive index": {"bar": "missed, with an error in a change of 4.1% among films, against a bar of 3.5% and 19% for predicting no change", "least_change_taken_as_resolved": "7%"}, "dielectric constant κ": {"bar": "missed, with an error in a change of 37% (45% among films), against a bar of 15% and 90% for predicting no change", "least_change_taken_as_resolved": "57%"}, "Tauc gap": {"bar": "missed, with an error in a change of 23%, against a bar of 9% and 39% for predicting no change", "least_change_taken_as_resolved": "26%"}, "mean bond length": {"bar": "missed, with an error in a change of 2.7% among films, against a bar of 2% and 22% for predicting no change", "least_change_taken_as_resolved": "4%"}, "mean coordination number": {"bar": "missed, with an error in a change of 13% (15% among films), against a bar of 10% and 69% for predicting no change", "least_change_taken_as_resolved": "17%"}}}, "atoms_in_the_cell": {"Hf": 22, "O": 67, "Si": 4, "Ta": 6}, "density_g_per_cm3": 8.258, "mean_coordination": 5.844, "mean_bond_length_angstrom": 2.047, "formation_energy_ev_per_atom": -3.443, "failures": ["It gave no elastic constants. They came out unstable, which this method's noise can cause."], "structure_from_the_learned_potential": {"cubic_cell_side_angstrom": 10.78, "positions_angstrom": {"Hf": [[5.721, 6.769, 10.469], [3.808, 1.676, 1.723], [4.411, 8.746, 8.044], [2.973, 5.344, 9.5], [0.804, 3.273, 0.964], [7.371, 0.436, 7.606], [8.288, 7.944, 8.948], [4.911, 2.029, 8.812], [8.369, 1.927, 1.815], [1.451, 0.85, 4.929], [5.888, 9.956, 0.158], [2.863, 8.983, 3.568], [6.868, 2.758, 5.088], [3.545, 3.491, 4.27], [10.326, 3.786, 3.836], [1.717, 6.109, 4.678], [0.731, 10.576, 1.291], [9.752, 2.813, 6.896], [8.666, 5.446, 0.877], [0.551, 7.365, 10.29], [5.032, 6.251, 5.37], [0.788, 9.758, 8.114]], "O": [[6.215, 2.547, 7.305], [2.918, 1.691, 3.524], [10.48, 5.88, 3.967], [2.573, 7.268, 10.585], [0.982, 5.828, 8.848], [1.158, 10.481, 3.278], [0.376, 7.085, 1.456], [3.32, 3.769, 8.243], [0.533, 0.625, 9.177], [4.908, 8.136, 6.206], [7.587, 10.778, 1.286], [6.888, 6.943, 4.826], [4.861, 9.339, 3.601], [5.892, 5.462, 7.063], [6.234, 8.553, 9.212], [6.995, 9.791, 5.162], [7.997, 3.977, 6.228], [0.902, 9.309, 10.455], [1.645, 4.212, 3.667], [6.263, 0.634, 9.472], [1.899, 1.458, 0.953], [9.382, 8.492, 4.553], [8.293, 2.992, 3.627], [5.487, 4.19, 4.659], [3.159, 1.309, 8.188], [6.613, 5.493, 1.144], [3.267, 5.105, 5.586], [8.941, 1.579, 8.579], [4.263, 3.622, 2.276], [9.401, 6.677, 10.267], [3.096, 10.242, 5.193], [10.553, 4.596, 6.058], [6.27, 3.625, 9.51], [4.434, 2.494, 10.714], [1.164, 7.918, 3.86], [4.559, 5.139, 10.735], [4.78, 0.049, 1.451], [4.771, 8.136, 0.867], [3.494, 7.063, 4.064], [2.677, 2.397, 5.9], [7.329, 8.368, 0.667], [6.287, 2.252, 1.916], [10.691, 2.236, 5.119], [8.691, 6.891, 7.045], [4.345, 6.847, 8.864], [10.442, 8.043, 8.417], [2.013, 4.575, 0.257], [0.821, 2.77, 7.699], [10.543, 3.009, 10.148], [9.179, 4.498, 8.244], [2.535, 9.328, 1.558], [7.24, 6.076, 9.271], [0.57, 10.629, 6.381], [10.169, 4.51, 1.793], [5.391, 10.547, 7.203], [8.892, 9.583, 9.991], [9.767, 9.321, 1.822], [7.977, 3.454, 0.613], [8.234, 1.416, 6.112], [2.481, 8.904, 7.869], [3.897, 9.678, 9.966], [10.443, 2.17, 2.471], [0.931, 6.848, 6.346], [9.791, 0.878, 0.449], [5.455, 1.304, 4.73], [8.596, 6.693, 2.39], [8.122, 9.346, 7.388]], "Si": [[8.517, 9.507, 0.791], [10.119, 1.502, 9.731], [2.395, 2.583, 7.518], [3.308, 8.633, 0.299]], "Ta": [[7.154, 4.495, 7.971], [5.842, 3.718, 0.759], [5.116, 10.288, 5.167], [10.453, 5.982, 7.4], [7.946, 8.225, 5.628], [10.168, 7.503, 2.995]]}}, "structure_relaxed_by_dft": {"cubic_cell_side_angstrom": 10.761, "positions_angstrom": {"Hf": [[5.703, 6.748, 10.461], [3.821, 1.658, 1.726], [4.405, 8.73, 8.032], [2.98, 5.336, 9.47], [0.818, 3.282, 0.991], [7.362, 0.441, 7.58], [8.267, 7.928, 8.947], [4.902, 2.005, 8.793], [8.353, 1.909, 1.817], [1.426, 0.848, 4.912], [5.893, 9.938, 0.151], [2.861, 8.969, 3.56], [6.856, 2.763, 5.074], [3.546, 3.461, 4.279], [10.29, 3.791, 3.836], [1.72, 6.077, 4.653], [0.743, 10.563, 1.277], [9.73, 2.802, 6.87], [8.644, 5.436, 0.873], [0.567, 7.335, 10.265], [5.035, 6.241, 5.336], [0.786, 9.741, 8.126]], "O": [[6.216, 2.536, 7.289], [2.897, 1.678, 3.514], [10.467, 5.875, 3.95], [2.585, 7.244, 10.564], [0.999, 5.812, 8.815], [1.151, 10.454, 3.264], [0.384, 7.079, 1.446], [3.326, 3.75, 8.225], [0.542, 0.645, 9.179], [4.925, 8.138, 6.191], [7.574, 10.734, 1.29], [6.883, 6.946, 4.795], [4.853, 9.328, 3.61], [5.87, 5.458, 7.047], [6.219, 8.534, 9.196], [6.977, 9.827, 5.198], [7.978, 3.976, 6.215], [0.929, 9.286, 10.409], [1.647, 4.183, 3.645], [6.277, 0.627, 9.459], [1.9, 1.467, 0.962], [9.351, 8.506, 4.536], [8.275, 2.997, 3.618], [5.485, 4.205, 4.647], [3.134, 1.291, 8.186], [6.594, 5.481, 1.154], [3.262, 5.086, 5.573], [8.927, 1.577, 8.562], [4.274, 3.611, 2.278], [9.394, 6.66, 10.24], [3.078, 10.222, 5.194], [10.502, 4.585, 6.024], [6.248, 3.605, 9.494], [4.425, 2.465, 10.693], [1.169, 7.896, 3.85], [4.547, 5.114, 10.717], [4.761, 0.018, 1.449], [4.767, 8.133, 0.857], [3.498, 7.048, 4.056], [2.658, 2.384, 5.895], [7.346, 8.324, 0.626], [6.264, 2.207, 1.912], [10.67, 2.231, 5.107], [8.65, 6.883, 7.033], [4.34, 6.831, 8.843], [10.429, 8.007, 8.386], [1.997, 4.598, 0.251], [0.81, 2.784, 7.691], [10.518, 3.024, 10.157], [9.159, 4.497, 8.232], [2.522, 9.308, 1.552], [7.226, 6.054, 9.271], [0.559, 10.627, 6.393], [10.139, 4.505, 1.799], [5.358, 10.553, 7.212], [8.912, 9.57, 9.961], [9.766, 9.306, 1.816], [7.947, 3.443, 0.629], [8.228, 1.423, 6.086], [2.469, 8.867, 7.849], [3.897, 9.67, 9.933], [10.424, 2.162, 2.472], [0.937, 6.816, 6.323], [9.759, 0.877, 0.453], [5.391, 1.347, 4.74], [8.585, 6.69, 2.379], [8.107, 9.33, 7.391]], "Si": [[8.523, 9.482, 0.781], [10.101, 1.521, 9.723], [2.382, 2.571, 7.515], [3.296, 8.626, 0.286]], "Ta": [[7.137, 4.486, 7.958], [5.825, 3.706, 0.766], [5.087, 10.29, 5.179], [10.428, 5.981, 7.387], [7.923, 8.228, 5.625], [10.158, 7.508, 2.992]]}}, "run_times": ["melt and quench on the learned potential PET-MAD-S 1.6 (with VASP's single points, to correct its pressure), 6 runs (96 to 103 atoms): 5,696 to 6,505 s each on 4 vCPUs (AMD EPYC).", "r²SCAN+rVV10 relaxation in VASP, 6 runs (96 to 103 atoms): 286 to 628 s each on 16 vCPUs (AMD EPYC).", "r²SCAN response to a field in VASP, 4 runs (96 to 103 atoms): 1,604 to 3,162 s each on 16 vCPUs (AMD EPYC).", "r²SCAN+rVV10 force constants in VASP, 4 runs (96 to 103 atoms): 616 to 1,574 s each on 16 vCPUs (AMD EPYC).", "r²SCAN+rVV10 elastic constants in VASP, 5 runs (96 to 103 atoms): 809 to 3,695 s each on 16 vCPUs (AMD EPYC, Intel Xeon).", "HSE06 levels in VASP, 4 runs (96 to 103 atoms): 265 to 429 s each on 16 vCPUs (AMD EPYC).", "r²SCAN optical spectrum in VASP, 4 runs (96 to 103 atoms): 784 to 995 s each on 16 vCPUs (AMD EPYC).", "r²SCAN+rVV10 elastic constants in VASP, with no result: 1,272 s on 16 vCPUs (AMD EPYC)."]}